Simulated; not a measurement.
{"formula": "WO2Cl2", "space_group": "Pmc2_1", "property": "relaxed structure and formation energy", "method": {"name": "r²SCAN+rVV10", "program": "our DFT code", "known_error": "On layered crystals in our tests, it missed measured formation enthalpies by 0.08 eV per atom and volumes by 1.9% on average. Its competing phases and elements may have used one too. Put on one zero, their energies agreed within 0.13 meV per atom in nine of ten, but about one magnetic run in fifty ended in another state."}, "notes": ["A learned potential took the relaxation's first steps, and DFT finished it. No distortion of lower symmetry was looked for, except any that an order of spins or orbitals brings, so the crystal may be unstable against one.", "The values with spin–orbit coupling rest on a further run, with no atom moved. All the others leave it out. In our tests on six compounds, our DFT code and VASP differed by 0.01 eV per atom on average in the coupling's effect on the formation energy.", "The hull is built from a list of measured and predicted phases of these elements, in the same method. Most of those were relaxed by a learned potential and then loosely by DFT, which in a few left the potential's cell as it was.", "Without a U, a chloride of W may be bound much too strongly: in our one test, r²SCAN+rVV10 made the formation energy of WCl₅ 25% more negative than its measured enthalpy (NIST-JANAF tables).", "In our tests the cohesive energies of 22 transition metals missed by 0.4 eV per atom on average, and a compound carries its elements' errors in proportion.", "A label such as O1 counts that element's sites, in the structure's order.", "The formation energy is relative to bcc W, O₂ molecules and Cl₂ molecules.", "The gap in r²SCAN+rVV10 is typically 20 to 30% too narrow, by our tests."], "caution": "Some of these results are doubtful; see the notes after them.", "values": {"formation_energy_eV_per_atom": -1.798, "energy_above_hull_meV_per_atom": 17, "cohesive_energy_eV_per_atom": 5.14, "band_gap_eV": 2.48, "gap_is_direct": false, "least_direct_gap_eV": 2.54, "density_g_per_cm3": 4.05, "volume_Å3_per_atom": 23.51, "magnetic_order": "none", "formation_energy_with_spin_orbit_eV_per_atom": -1.786, "band_gap_with_spin_orbit_eV": 2.41, "least_direct_gap_with_spin_orbit_eV": 2.45, "dimensions_of_bonding": 2, "is_polar": true, "nearest_neighbours_Å": {"W–O": 1.75, "W–Cl": 2.3}, "neighbours": {"W": "4 O (2 at 1.75 to 1.77 and 2 at 2.07 to 2.12 Å, the nearest two 100° apart) and 2 Cl at 2.30 Å [WO₄Cl₂ octahedron, uneven bonds, angles 80 to 100°]", "O1": "2 W at 1.77 and 2.07 Å (179° apart)", "O2": "2 W at 1.75 and 2.12 Å (172° apart)", "Cl": "1 W at 2.30 Å"}, "shortest_distances_of_other_pairs_Å": {"W–W": 3.84}, "lowest_mixture_of_other_formulas": [{"formula": "WOCl4", "space_group": "I4", "share_of_atoms": 0.6, "formation_energy_eV_per_atom": -1.439, "structure_is_from": "the Materials Project"}, {"formula": "WO3", "space_group": "P-1", "share_of_atoms": 0.4, "formation_energy_eV_per_atom": -2.332, "structure_is_from": "the Materials Project"}], "energy_above_that_mixture_meV_per_atom": -2}, "measured": ["Measured on WO2Cl2 (Cc): band gap 2.8 eV (UV-vis diffuse reflectance).", "Measured on WCl2O2 (phase not stated): density 4.67 g/cm³.", "Measured on WO2Cl2 (orthorhombic): density 4.67 g/cm³ (298 K).", "Measured on WO2Cl2 (phase not stated): formation enthalpy -186.5 kcal/mol (298 K).", "Measured on WCl2O2 (phase not stated): formation enthalpy -791 kJ/mol (single crystal).", "Measured on WO2Cl2 (phase not stated): formation enthalpy -187.2 kcal/mol."], "structure": {"cell": {"a": 7.978, "b": 3.865, "c": 7.623}, "sites": [["W", "2a", 0, 0.0554, 0], ["O", "2a", 0, 0.0071, 0.2308], ["O", "2a", 0, 0.4925, 0.483], ["Cl", "4c", 0.2838, 0.0165, 0.4664]], "relaxed_in": "r²SCAN+rVV10", "before_relaxation": {"source": "a calculated one from the Materials Project", "space_group": "Pmc2_1", "cell": {"a": 8.322, "b": 3.875, "c": 7.724}, "sites": [["W", "2a", 0, 0.0288, 0], ["O", "2a", 0, 0.0018, 0.2396], ["O", "2a", 0, 0.4957, 0.4898], ["Cl", "4c", 0.279, 0.0098, 0.4822]]}}, "notes_on_the_results": {"notes": ["In a separate calculation of its elastic constants at 0 K, a strain lowered the structure's energy, so it came out mechanically unstable. These values are for it undistorted.", "The strongest bonds, judged by their lengths, form layers, and the shortest contact between those is Cl–Cl at 3.45 Å.", "The crystal lies 17 meV per atom above another structure of this formula, one from our own calculations in space group Cc. That structure has a formation energy of −1.815 eV per atom and 20.6 Å³ per atom, and is listed with 10 atoms in its primitive cell. On its own mesh of k-points, that structure's gap is 2.5 eV in r²SCAN+rVV10.", "No moments survive from a start with parallel spins.", "The band gap is indirect, from the zone-boundary point k = (0.5, 0.5, 0) to Γ. The least direct gap lies at the zone-boundary point k = (0.5, 0, 0). Here k is in the reciprocal axes of the conventional cell."]}, "run_times": {"relaxation_and_ground_state": ["Our DFT code, r²SCAN+rVV10 single point, 2 runs (10 atoms): 9 s (40 k-points, spin-polarised) and 12 s (24 k-points) on 4 vCPUs (AMD EPYC).", "Our DFT code, r²SCAN+rVV10 relaxation (10 atoms, 40 k-points, 8 steps): 13 s on 4 vCPUs (AMD EPYC).", "Our DFT code, r²SCAN+rVV10 relaxation (10 atoms, 160 k-points, 2 steps): 7 s on 16 vCPUs (AMD EPYC).", "Our DFT code, r²SCAN+rVV10 single point with band energies (10 atoms, 40 k-points, bands at 69 k-points): 8 s on 16 vCPUs (AMD EPYC).", "Our DFT code, r²SCAN+rVV10 single point with band energies (10 atoms, 40 k-points, bands at 20 k-points): 18 s on 4 vCPUs (AMD EPYC).", "Our DFT code, r²SCAN+rVV10+SOC single point with band energies (10 atoms, 24 k-points, bands at 12 k-points): 8 s on 16 vCPUs (AMD EPYC).", "Together these used 9.6 vCPU-minutes."]}}